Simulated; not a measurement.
{"formula": "ScTi4Pt5", "space_group": "P4/mmm", "property": "a calculation that gave no result", "of": {"calculation": "magnetocrystalline anisotropy", "settings": {"functional": "r2SCAN", "self-consistent": false}}, "method": {"name": "magnetocrystalline anisotropy, for the crystal as relaxed in r²SCAN", "program": "dft"}, "notes": ["The remaining notes are on the crystal's structure and ground state.", "r²SCAN can give a metal moments that are too large, or that the real one lacks, and can choose the wrong order."], "caution": "The crystal's structure or ground state is in some doubt; see the notes after the results.", "structure": {"cell": {"a": 2.854, "c": 19.312}, "sites": [["Sc", "1a", 0, 0, 0], ["Ti", "2g", 0, 0, 0.2021], ["Ti", "2g", 0, 0, 0.4008], ["Pt", "1d", 0.5, 0.5, 0.5], ["Pt", "2h", 0.5, 0.5, 0.1048], ["Pt", "2h", 0.5, 0.5, 0.3012]], "relaxed_in": "r²SCAN", "starting_structure": "a calculated one from the Alexandria database"}, "ground_state": {"method": "r²SCAN", "program": "dft", "energy_above_hull_meV_per_atom": 64, "magnetic_order": "antiferromagnetic", "kind_of_order_is_decided_in_this_method": false}, "notes_on_the_results": {"notes": ["The anisotropy is not settled, since the spins' response to spin–orbit coupling could not be solved.", "The remaining notes are on the crystal's structure and ground state.", "The magnetic order is undecided, since the lowest states are too close to rank with confidence."]}, "run_times": {"this_calculation": ["r²SCAN single point with force-theorem magnetic anisotropy, stopped by an error (10 atoms, 242 k-points, spin-polarised): 2.0 min on 16 vCPUs (Intel Xeon)."]}}